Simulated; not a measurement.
{"property": "capture of carriers at a defect's level", "host": "wurtzite AlN", "formula": "AlN", "space_group": "P6_3mc", "defect": "a vacancy of Al next to an interstitial H", "symbol": "v_Al–H_i", "level": "(0/-1)", "series": ["Capture at the levels of v_Al–H_i in wurtzite AlN", "Capture at the (0/-1) level of v_Al in wurtzite AlN, alone and with a neighbouring defect", "Capture at the (0/-1) level of H_i in wurtzite AlN, alone and with a neighbouring defect"], "method": "Every value is calculated by DFT, and not measured, in our plane-wave PAW DFT code. Each is under its method's name: the screened hybrid HSE06; DD-r²SCAN, which is r²SCAN with a share of 1/ε∞ = 0.236 of unscreened exact exchange; the middle-range hybrid HISS; or plain r²SCAN, whose gap is too narrow. The cell has 160 sites, on r²SCAN's lattice, with one mean-value k-point and smooth cutoffs centred on 480 eV (HSE06 and HISS) and 510 eV (DD-r²SCAN and r²SCAN). Each charge's start came from a search of many sites, shapes and spins in r²SCAN and HSE06, on an earlier build. HSE06 relaxed those starts. To find two states that a downhill path joins, one charge's structure is then given the other charge and relaxed. Each method relaxed both states at those spins, and followed each along the line through the minima, with closed shells kept unpolarised. Lower electronic states were searched for at both minima's structures, and not at the other points. The points take a looser SCF tolerance than the default, which moved a test's energy by under 0.2 meV. Where the carrier leaves its orbital on the defect, the difference of the two curves is extended as a straight line. Levels have Kumagai and Oba's correction (Phys. Rev. B 89, 195205), and count from that method's own band edges. The ions beyond the cell are added, as a second vibration that a point charge displaces, to the relaxation energies, Huang–Rhys factors, light, barriers and cross-sections. Cross-sections follow Alkauskas, Yan and Van de Walle (Phys. Rev. B 90, 075202), on each method's anharmonic curves. All take HSE06's electron–phonon coupling with the bands within 26 meV of the edge, uncorrected for the cell's charge, and a point charge's Sommerfeld factor at HSE06's harmonic mean mass. That analysis is by our own code. There is no spin–orbit coupling, dispersion term, vibrational entropy or narrowing of the gap by vibrations.", "lab_check": {"result": "This kind missed most of the marks that were set before it was compared with measurements. Only its levels passed. The figures are HSE06's, mostly for Si, Ge and GaN, and no gate oxide or silicon nitride was checked.", "levels": "Passed in HSE06 and DD-r²SCAN, and missed in the other two. 55 of 57 were found, and missed by 0.13 eV on average (10% of the gap), and by up to 0.67. DD-r²SCAN's missed by 0.13, HISS's by 0.18 and r²SCAN's by 0.28. Differences within a host missed by 0.14 eV, which is 90% of their mean size, though those over 0.2 eV had the right sign in 93% of pairs. The only three in oxides (Ga₂O₃ and ZnO) were all about 0.4 eV too shallow (34 to 71% of their depth). HSE06's gaps of GaN and AlN are 8% too narrow, and the other hybrids' 5 to 16% too wide. Oxides' gaps may be further off.", "relaxation_energies": "Missed. 20 were too large by 0.17 eV on average (53% of the measured mean), as an offset and not a factor, and the other hybrids' were larger still. In GaN about 0.07 eV of that comes from how the measured ones are defined. Changes within a host were good to 28%, and those over 0.1 eV had the right sign in 96% of pairs. Ten phonon energies were 37% too low, largely as they leave out the ions beyond the cell.", "light": "Missed. All 16 energies were too low, by 0.45 eV on average (17%; DD-r²SCAN's missed by 12% and HISS's by 11%) and by up to 1.3 in ZnO, though changes over 0.2 eV within a host all had the right sign. Ten widths in GaN were within 11% on average, but their order was unreliable.", "cross_sections": "Missed badly. 30 of 44 got a value. The 16 that release under three times their relaxation energy were off by a median factor of 10, and by up to 10⁵. The other 14 were off by a median factor of about 6,000, and by up to 10¹⁰ or more, nearly all too low, as were all 7 at attractive centres.", "barriers": "Missed. The cross-sections' own had a value for only 11, which missed by 0.02 eV on average, or as much as their size. Of the 16 classical barriers on the curves, 8 were under 0.1 eV, and the rest were 0.12 to 2.3 eV. So a high barrier or a small cross-section here doesn't show that the real capture is slow."}, "known_error": "A random sample, of 69 levels of 25 defects, was repeated in HSE06 in a cell about twice as large, at one k-point. In gaps over 2 eV the levels moved by 0.3% of the gap on average, the relaxation energies by 1.5% of their mean and the barriers by 5% of theirs. In narrower gaps those were 1.3%, 7% and 27%, the last mostly in a few cases. Cross-sections typically moved under twofold, but at worst by over 10⁵ (in Ge). By the later, fuller set of those repeats, about one in nine distances between the minima, and one in seven Huang–Rhys factors, moved by 10% or more. Searching 26 crossings in all coordinates changed their barriers by about 20% of their mean, and lowered 5 by over 0.1 eV. In a small cell, VASP's HSE06 repeated 172 sums of the two relaxation energies to 0.3% of their mean in the wider gaps, and to 0.5% in the narrower. In one more it ended in another electronic state, and was 55% higher. A barrier that rests on an extended curve is rough. Searching 61 defects again, with three times the random moves, found a lower state at 7 of their 183 stable charges (4%).", "definitions": "Q is the mass-weighted distance along the straight line from the higher charge's minimum (x = 0) to the lower's (x = 1). A charge's relaxation energy is its energy at the other's structure above its own minimum. Its phonon energy is from the cell's curvature along Q about that minimum, and its Huang–Rhys factor counts the phonons in its relaxation. A barrier on the curves is the least classical energy at which the two states meet, with the carrier at its band's edge. Tunnelling or a crossing off the line can make a real activation energy far lower, and a repulsive centre's field adds to it. Marcus's is (released − λ)²/4λ, for the mean relaxation energy λ, where the two are within twofold. A capture is inverted if it releases more than the final charge's relaxation energy. Light's energies are vertical ones, between the level and that band's edge. They're given where they lie in the gap and both charges keep the carrier on the defect, and don't show that it glows. A width is at half height, for a Gaussian. It takes one vibration along the line for all those in the cell, and so is narrower than they would give wherever soft and stiff ones both take part. A cross-section is for direct capture by many phonons alone, into one final structure, and is the coefficient over √(3kT/m), with the density-of-states mass. It leaves out capture through excited or hydrogen-like states, other vibrations, Auger capture and light, so a real one can be far larger. The carrier is taken to be in its band, though many oxides trap holes by themselves. A host's atom between the sites, with an empty site beside it, has sometimes just swung aside by about 1 Å, with its bonds whole. A small v is a vacancy.", "notes_with_values_in_HSE06_unless_they_name_another_method": ["Some of these results are doubtful; see the notes after them."], "band_gap_eV": {"HSE06": 5.59, "DD-r²SCAN": 6.65, "HISS": 6.62, "r²SCAN": 4.91}, "level_above_valence_band_eV": {"HSE06": 1.84, "DD-r²SCAN": 2.39, "HISS": 2.33, "r²SCAN": 1.38}, "distance_between_the_minima_u½Å": {"HSE06": 1.18, "DD-r²SCAN": 1.25, "HISS": 1.28, "r²SCAN": 0.93}, "longest_move_of_an_atom_Å": {"HSE06": 0.1, "DD-r²SCAN": 0.11, "HISS": 0.12, "r²SCAN": 0.07}, "part_of_each_relaxation_energy_from_ions_beyond_the_cell_eV": 0.2, "states": [{"charge": 0, "net_spin_μB": 2, "structure_in_HSE06": "One H lies between the sites, with 1 N at 1.02 Å. A 4-fold site of Al is empty, 0.96 Å from the H.", "relaxation_energy_eV": {"HSE06": 0.62, "DD-r²SCAN": 0.74, "HISS": 0.85, "r²SCAN": 0.51}, "phonon_energy_meV": {"HSE06": 53, "DD-r²SCAN": 57, "HISS": 59, "r²SCAN": 53}, "Huang_Rhys_factor": {"HSE06": 9.6, "DD-r²SCAN": 11.0, "HISS": 13.0, "r²SCAN": 7.7}}, {"charge": -1, "net_spin_μB": 1, "structure_in_HSE06": "One H lies between the sites, with 1 N at 1.03 Å. A 4-fold site of Al is empty, 0.95 Å from the H.", "relaxation_energy_eV": {"HSE06": 0.64, "DD-r²SCAN": 0.81, "HISS": 0.9, "r²SCAN": 0.49}, "phonon_energy_meV": {"HSE06": 57, "DD-r²SCAN": 60, "HISS": 61, "r²SCAN": 59}, "Huang_Rhys_factor": {"HSE06": 9.4, "DD-r²SCAN": 12.0, "HISS": 13.0, "r²SCAN": 6.6}}], "electron_capture": {"reaction": "v_Al–H_i(0) + e⁻ → v_Al–H_i(-1)", "centre": "neutral", "energy_released_eV": {"HSE06": 3.76, "DD-r²SCAN": 4.26, "HISS": 4.29, "r²SCAN": 3.52}, "barrier_rests_on_an_extended_curve_in": "DD-r²SCAN, HISS and r²SCAN", "barrier_on_the_curves_eV": {"HSE06": "not found, as the level stops moving", "DD-r²SCAN": "over 2.5", "HISS": "over 2.5", "r²SCAN": "over 2.5"}, "Marcus's_barrier_eV": {"HSE06": "over 2.5", "DD-r²SCAN": "over 2.5", "HISS": "over 2.5", "r²SCAN": "over 2.5"}, "emitted_light_eV": {"HSE06": 3.12, "DD-r²SCAN": 3.44, "HISS": 3.38, "r²SCAN": 3.04}, "its_width_at_0_K_eV": {"HSE06": 0.43, "DD-r²SCAN": 0.52, "HISS": 0.59, "r²SCAN": 0.43}, "absorbed_light_that_frees_the_carrier_eV": {"HSE06": 4.37, "DD-r²SCAN": 5.0, "HISS": 5.13, "r²SCAN": 4.04}, "direct_multiphonon_cross_section_at_300_K_cm²": {"DD-r²SCAN": "under 1e-24", "HISS": "under 1e-24", "r²SCAN": "under 1e-24"}, "in_HSE06": {"coupling_eV_per_u½Å": 0.013, "coupling_taken_at": "v_Al–H_i(-1)", "Sommerfeld_factor_at_300_K": 1.0}}, "hole_capture": {"reaction": "v_Al–H_i(-1) + h⁺ → v_Al–H_i(0)", "centre": "attractive", "energy_released_eV": {"HSE06": 1.84, "DD-r²SCAN": 2.39, "HISS": 2.33, "r²SCAN": 1.38}, "barrier_rests_on_an_extended_curve_in": "HISS and r²SCAN", "barrier_on_the_curves_eV": {"DD-r²SCAN": "not found, as too few points count"}, "Marcus's_barrier_eV": {"HSE06": 0.58, "DD-r²SCAN": 0.84, "HISS": 0.61, "r²SCAN": 0.39}, "emitted_light_eV": {"HSE06": 1.22, "DD-r²SCAN": 1.65, "HISS": 1.48, "r²SCAN": 0.87}, "its_width_at_0_K_eV": {"HSE06": 0.46, "DD-r²SCAN": 0.46, "HISS": 0.51, "r²SCAN": 0.47}, "absorbed_light_that_frees_the_carrier_eV": {"HSE06": 2.47, "DD-r²SCAN": 3.2, "HISS": 3.23, "r²SCAN": 1.87}, "doubts_on_the_cross_section": "An attractive centre often captures much faster through its hydrogen-like states.", "direct_multiphonon_cross_section_at_300_K_cm²": {"HSE06": 3.3e-19, "HISS": 8.5e-20, "r²SCAN": 6.2e-17}, "its_range_among_the_hybrids_in_decades": 0.6, "in_HSE06": {"coupling_eV_per_u½Å": 0.019, "coupling_taken_at": "v_Al–H_i(0)", "Sommerfeld_factor_at_300_K": 16.0, "coefficient_at_300_K_cm³_per_s": 3.1e-12, "cross_section_cm²": {"150 K": 4.6e-19, "450 K": 4.3e-19}, "its_activation_energy_near_300_K_eV": 0.0}}, "agreement_between_methods": {"the_level_lies": {"in the gap's lower half": "HSE06, DD-r²SCAN, HISS and r²SCAN"}, "the_lower_barrier_on_the_curves_is": {"the hole's": "HISS and r²SCAN"}, "the_electron's_capture_is": {"inverted": "HSE06, DD-r²SCAN, HISS and r²SCAN"}, "the_hole's_capture_is": {"inverted": "HSE06, DD-r²SCAN, HISS and r²SCAN"}, "range_of_λ_among_the_hybrids_as_percent_of_its_mean": 33}, "atoms_in_HSE06": {"orbital_that_takes_the_carrier": "By Löwdin's projections at x = 0.5 and one k-point, which can make like atoms differ, it has 52% on N4 (mostly p) and 23% on N2 (mostly p), and 3% on the half of the atoms that is furthest from the defect.", "bonds_and_near_distances_that_change_most_Å_from_0_to_-1": ["N2–N3 3.349 → 3.446", "N1–N4 3.381 → 3.289", "Al5–N4 1.892 → 1.809", "Al6–N4 1.873 → 1.806", "Al7–N4 1.871 → 1.804", "N4–N3 3.497 → 3.434", "N5–Al5 1.874 → 1.912", "N2–Al4 1.840 → 1.804", "Al7–N6 1.876 → 1.910"], "shortest_distances_between_a_vacancy's_neighbours_Å": ["N–N 3.24 → 3.30 (3.07 in the perfect crystal)", "N–N 3.38 → 3.29 (3.11 in the perfect crystal)", "N–N 3.35 → 3.37 (3.07 in the perfect crystal)", "N–N 3.38 → 3.39 (3.11 in the perfect crystal)", "N–N 3.35 → 3.45 (3.07 in the perfect crystal)", "N–N 3.50 → 3.43 (3.11 in the perfect crystal)"], "columns": "atom | place at x = 0, in Å from the defect's middle | move to x = 1, in Å | moments at x = 0 and 1, in μB | Bader charges likewise", "nearest_atoms": ["H1 | 0.00 0.47 -0.11 | -0.07 -0.03 -0.04 | 0.01 0.00 | 0.40 0.42", "N1 | 0.00 1.41 -0.51 | 0.00 -0.01 0.00 | 0.00 0.00 | -2.08 -2.10", "N2 | 0.00 -0.47 2.13 | 0.02 0.02 0.10 | 0.20 0.03 | -2.26 -2.40", "N3 | 1.75 -1.48 -0.55 | 0.02 -0.01 -0.02 | 0.67 0.70 | -1.81 -1.78", "N4 | -1.75 -1.48 -0.55 | 0.08 0.05 0.03 | 0.67 0.03 | -1.81 -2.39", "Al1 | 1.58 2.24 0.13 | -0.01 -0.01 0.01 | 0.00 0.00 | 2.48 2.48", "Al2 | -1.58 2.24 0.13 | 0.00 -0.02 0.00 | 0.00 0.00 | 2.48 2.48", "Al3 | 0.00 1.33 -2.40 | -0.01 -0.01 0.00 | 0.00 0.00 | 2.49 2.48", "Al4 | 0.00 1.30 2.60 | 0.00 0.00 0.02 | 0.01 0.00 | 2.48 2.48", "N5 | 0.00 -0.47 -2.96 | -0.01 0.00 -0.01 | 0.01 0.01 | -2.48 -2.48", "Al5 | -1.55 -1.37 -2.42 | -0.01 0.00 0.10 | 0.03 0.00 | 2.48 2.48", "Al6 | -3.14 -0.44 0.15 | 0.07 -0.05 -0.04 | 0.03 0.00 | 2.48 2.48", "Al7 | -1.55 -3.21 0.15 | -0.01 0.09 -0.04 | 0.03 0.00 | 2.48 2.48", "N6 | 0.00 -4.07 -0.48 | -0.01 0.00 0.00 | 0.00 0.00 | -2.48 -2.49"]}, "curves_in_HSE06": {"columns": "x | Q in u½Å | the cell's energy in eV above its own minimum, of v_Al–H_i(0) | of v_Al–H_i(-1). Brackets mark a point that the curve leaves out, as one charge's electrons are changing their state there or before it, and a dash one that wasn't obtained.", "points": ["-2.33 | -2.75 | 2.590 | –", "-1.70 | -2.01 | 1.394 | –", "-0.55 | -0.65 | 0.148 | 0.767", "0.00 | 0.00 | 0.000 | 0.438", "0.25 | 0.30 | 0.029 | 0.278", "0.50 | 0.59 | 0.113 | 0.131", "0.75 | 0.89 | 0.245 | 0.034", "1.00 | 1.18 | 0.417 | 0.000", "1.51 | 1.79 | 0.884 | 0.149", "2.02 | 2.39 | 1.549 | 0.607", "2.54 | 3.01 | (2.502) | 1.406", "3.08 | 3.64 | – | 2.605"]}, "host_crystal": {"primitive_cell_Å": ["3.1071 0.0000 0.0000", "-1.5536 2.6908 0.0000", "0.0000 0.0000 4.9789"], "supercell_matrix": [[-4, 0, 0], [1, -2, 2], [2, 5, 0]], "nearest_image_Å": 12.4, "means_over_directions_in_r²SCAN": {"optical_permittivity": 4.24, "static_permittivity": 8.23, "mean_longitudinal_optical_phonon_meV": 113}, "masses_of_one_band_and_valley_in_HSE06": {"electron": {"density_of_states": 0.3, "harmonic_mean": 0.3}, "hole": {"density_of_states": 1.6, "harmonic_mean": 0.64}}}, "notes_on_the_results": {"notes_with_values_in_HSE06_unless_they_name_another_method": ["In the search for starts v_Al–H_i(0) had another spin within 0.1 eV, so its spin is undecided.", "In HSE06 the level stops moving along the line before it reaches the conduction band. An excited state, which an extended curve may follow, or other motions could still take it there, so this doesn't show that electrons are captured slowly.", "In HSE06 the carrier moves to other atoms on the way to the conduction band, and the curves follow it. Its first orbital might still reach the band.", "In HSE06 and DD-r²SCAN the carrier moves to other atoms on the way to the valence band, and the curves follow it. Its first orbital might give a lower barrier."]}, "run_times": ["HSE06 relaxation and search for lower electronic states in our DFT code, 3 runs (160 atoms): 22 to 27 s each on one H100.", "HSE06 in our DFT code: both charges' relaxations, the points of both curves, and the searches for lower electronic states (160 atoms): 187 s on one H100.", "HSE06 relaxation of the perfect supercell, and band edges in the primitive cell, in our DFT code (160 atoms): 16 s on one H200.", "HSE06 electron–phonon couplings with the band edges in our DFT code (160 atoms): 104 s on one H100.", "DD-r²SCAN in our DFT code: both charges' relaxations, the points of both curves, and the searches for lower electronic states (160 atoms): 186 s on one H100.", "DD-r²SCAN relaxation of the perfect supercell, and band edges in the primitive cell, in our DFT code (160 atoms): 17 s on one H200.", "HISS in our DFT code: both charges' relaxations, the points of both curves, and the searches for lower electronic states (160 atoms): 244 s on one H100.", "HISS relaxation of the perfect supercell, and band edges in the primitive cell, in our DFT code (160 atoms): 34 s on one H200.", "r²SCAN in our DFT code: both charges' relaxations, the points of both curves, and the searches for lower electronic states (160 atoms): 720 s on 32 vCPUs (AMD EPYC 9755).", "r²SCAN relaxation of the perfect supercell, and band edges in the primitive cell, in our DFT code (160 atoms): 12 s on one H200."]}